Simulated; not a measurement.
{"formula": "C11H17N3O4S", "space_group": "P-1", "property": "orbital make-up of the electronic states", "method": {"name": "r²SCAN+rVV10, with Löwdin's projections of the states", "program": "our DFT code", "known_error": "In our tests on 61 crystals, our DFT code and VASP agreed within 0.05 eV on a centre and 1 point on a share nine times in ten, but another choice of orbitals often changes a share by 10 to 60% of itself, and typically moves a centre by 0.1 eV, or by 0.3 for an early metal's d and 0.7 for a metal's p."}, "notes": ["Our DFT code projects the states on free atoms' orbitals, made orthogonal by Löwdin's method, and our own script averages over energy, so counts and shares are approximate.", "A shell's centre is the mean energy of the middle 80% of its filled states, over all its element's atoms, and its marks are the means around their 10% and 90% points. Its count includes its share of the bonds, so a formally empty shell has one too.", "Energies are from the valence-band top, and states are counted down to −12 eV. A shell may have gaps between its marks, so its centre is a mean and needn't be a level. Weight in a distant band can pull a mark far out, and the centre too.", "The shares of the highest filled and the lowest empty state are means over any states that are degenerate with them. Those within 0.3 eV can differ, since a flatter band nearby can outweigh that state.", "The rest of the states lies in shells that aren't named, such as most elements' outer s, or in no orbital, as between the atoms.", "The remaining notes are on the crystal's structure and ground state.", "In a crystal of molecules, the gap in r²SCAN+rVV10 was typically 35 to 45% narrower than by G₀W₀ in our tests."], "caution": "Some of these results are doubtful; see the notes after them.", "structure": {"cell": {"a": 7.193, "b": 9.528, "c": 10.816, "alpha": 73.64, "beta": 72.39, "gamma": 70.26}, "sites": [["C", "2i", 0.0352, 0.1132, 0.2546], ["C", "2i", 0.0553, 0.2312, 0.5616], ["C", "2i", 0.142, 0.1787, 0.1255], ["C", "2i", 0.1584, 0.3259, 0.1048], ["C", "2i", 0.2267, 0.6063, 0.0647], ["C", "2i", 0.2275, 0.0959, 0.0239], ["C", "2i", 0.2683, 0.389, 0.9843], ["C", "2i", 0.3327, 0.1603, 0.9026], ["C", "2i", 0.3564, 0.306, 0.8824], ["C", "2i", 0.3678, 0.4877, 0.681], ["C", "2i", 0.3906, 0.9453, 0.8127], ["H", "2i", 0.0574, 0.8113, 0.6766], ["H", "2i", 0.0614, 0.6338, 0.0961], ["H", "2i", 0.115, 0.5619, 0.3967], ["H", "2i", 0.0934, 0.3864, 0.1856], ["H", "2i", 0.1816, 0.0057, 0.5429], ["H", "2i", 0.2069, 0.716, 0.3002], ["H", "2i", 0.2099, 0.9831, 0.042], ["H", "2i", 0.2293, 0.952, 0.8387], ["H", "2i", 0.4842, 0.8082, 0.5019], ["H", "2i", 0.2731, 0.7108, 0.0269], ["H", "2i", 0.2829, 0.5802, 0.7339], ["H", "2i", 0.2959, 0.5387, 0.1474], ["H", "2i", 0.2663, 0.453, 0.645], ["H", "2i", 0.3993, 0.8556, 0.3778], ["H", "2i", 0.4655, 0.8633, 0.8883], ["H", "2i", 0.4635, 0.9116, 0.7175], ["H", "2i", 0.4834, 0.5241, 0.5983], ["O", "2i", 0.3007, 0.5274, 0.9576], ["O", "2i", 0.3563, 0.845, 0.4734], ["O", "2i", 0.4175, 0.0917, 0.797], ["O", "2i", 0.4743, 0.3598, 0.7654], ["N", "2i", 0.0481, 0.9701, 0.2848], ["N", "2i", 0.0715, 0.0807, 0.5987], ["N", "2i", 0.0938, 0.6766, 0.3673], ["S", "2i", 0.2243, 0.2951, 0.4273]], "relaxed_in": "r²SCAN+rVV10", "starting_structure": "a measured one from the Crystallography Open Database"}, "values": {"filled_shells": {"C 2p": {"electrons_per_atom": 2.6, "centre_eV": -5.57, "lower_mark_eV": -9.3, "upper_mark_eV": -1.5}, "H 1s": {"electrons_per_atom": 0.6, "centre_eV": -6.17, "lower_mark_eV": -9.9, "upper_mark_eV": -2.9}, "O 2p": {"electrons_per_atom": 4.4, "centre_eV": -4.72, "lower_mark_eV": -8.2, "upper_mark_eV": -1.5}, "N 2p": {"electrons_per_atom": 3.6, "centre_eV": -5.71, "lower_mark_eV": -10.5, "upper_mark_eV": -1.1}, "S 3p": {"electrons_per_atom": 4.4, "centre_eV": -1.48, "lower_mark_eV": -4.9, "upper_mark_eV": -0.3}}, "shares_within_0.3_eV_of_the_valence_band_top_percent": {"C 2p": 44, "N 2p": 22, "S 3p": 17, "O 2p": 13, "H 1s": 2, "the rest": 2}, "shares_within_0.3_eV_of_the_conduction_band_bottom_percent": {"C 2p": 64, "N 2p": 24, "S 3p": 4, "O 2p": 2, "H 1s": 1, "the rest": 5}, "shares_of_the_highest_filled_state_percent": {"C 2p": 46, "N 2p": 24, "O 2p": 15, "S 3p": 11, "H 1s": 2, "the rest": 2}, "shares_of_the_lowest_empty_state_percent": {"C 2p": 64, "N 2p": 21, "S 3p": 5, "H 1s": 3, "O 2p": 2, "the rest": 6}}, "ground_state": {"method": "r²SCAN+rVV10", "program": "our DFT code", "energy_above_hull_meV_per_atom": 241, "magnetic_order": "none"}, "notes_on_the_results": {"notes": ["What a shell has below the lowest energy that is counted, as in the 2s bands of N, O and F, is left out, so its count can be short. That limit may run through a band here, so the marks and centres of N 2p may depend on it.", "The remaining notes are on the crystal's structure and ground state.", "Its volume ends 6% smaller than in the measured structure from which it began. The calculation leaves out thermal and zero-point expansion."]}, "run_times": {"this_property": ["Our DFT code, r²SCAN+rVV10 single point with density of states (72 atoms, 36 k-points, 378-point k-mesh for the density of states): 3.2 min on 16 vCPUs (AMD EPYC)."]}}